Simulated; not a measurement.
{"formula": "NaEr(PO4)F", "space_group": "C2/m", "property": "lattice thermal conductivity", "of": {"temperature_K": 600}, "method": {"name": "the phonons' Boltzmann equation with three-phonon, four-phonon and isotope scattering, and wave-like tunnelling between branches, on forces from r²SCAN", "program": "Our DFT code, phono3py 4.13 and FourPhonon 1.3, with our own scripts for the force constants", "known_error": "In our tests near 300 K, some in PBEsol, crystals that were too anharmonic for this method or had imaginary modes came out at 0.3 to 4 times the measured value."}, "notes": ["An element's sites are numbered in the order in which the structure lists them.", "Wavevectors q are in the reciprocal axes of the conventional cell.", "Our tests of these vibrations against measurement had no crystal with a partly filled 4f shell in the core.", "The remaining notes are on the crystal's structure and ground state.", "Er is calculated as trivalent, with its 4f electrons held in the core, so their moment and levels are left out. Its PAW file is pslibrary's, regenerated with an added f projector that was set by agreement with VASP.", "The gap in r²SCAN is usually too narrow, but the 4f levels that are left out, above all Pr's and Tb's, can really lie inside a wide gap, and make the real one narrower still."], "caution": "Some of these results are doubtful; see the notes after them.", "structure": {"cell": {"a": 8.849, "b": 6.876, "c": 6.423, "beta": 106.17}, "sites": [["Na", "4g", 0, 0.2058, 0], ["Er", "4i", 0.2165, 0, 0.6158], ["P", "4i", 0.3462, 0, 0.2236], ["O", "4i", 0.2418, 0, 0.9894], ["O", "4i", 0.4802, 0, 0.7715], ["O", "8j", 0.1949, 0.3232, 0.654], ["F", "4i", 0.0186, 0, 0.3118]], "relaxed_in": "r²SCAN", "starting_structure": "a measured one from the Crystallography Open Database"}, "values": {"conductivity_W_per_m_K": null}, "ground_state": {"method": "r²SCAN", "program": "our DFT code", "energy_above_hull_meV_per_atom": 2, "magnetic_order_without_4f_moments": "none"}, "notes_on_the_results": {"notes": ["The conductivity isn't settled, since at 600 K the calculated widths of its phonons are on average 10.6% of their frequencies, and we trust this perturbation theory only up to 8%. Without four-phonon scattering, whose calculated rates are unsure once they are so high, the mean width would be 6.1%. The fitted force constants give no imaginary phonon.", "The solution itself came to 1.30 W/(m K), as a mean over directions. That and the figures below may be far off, and count as no values. In our tests, crystals that were too anharmonic mostly came out at 0.4 to 0.9 times their measured conductivities, but CuI at 4 times. The force constants were fitted to the forces in 86 randomly displaced supercells, with Born charges found by perturbation theory in our DFT code with r²SCAN.", "By direction, the solution came to 1.40 W/(m K) along a, 1.20 along b and 1.33 along c, and its principal values are 1.20, 1.29 and 1.41. The lowest lies along b.", "The heat capacity is 3.16 MJ/(m³ K). In displacements as large as classical thermal motion's, the cubic forces are 18% of the harmonic ones. The strongest bonds set that figure, which says little of a loosely held atom. Over all the modes, most of which carry little heat, the phonons' widths are on average 10.6% of their frequencies, and would be 6.1% without four-phonon scattering. Four-phonon collisions make 30% of the scattering of those that carry the heat.", "Half of the heat is carried by phonons below 58 cm⁻¹, and nine tenths below 452, in a spectrum that reaches 1176 and whose widest gap runs from 642 to 985. Half is carried by free paths of over 5.8 nm, in modes that hold 0.49% of the heat capacity. Half is carried by phonons that are faster than 3.2 km/s, and half by those that live longer than 1.4 ps. These medians follow whichever modes still carry the heat, so more scattering can raise them.", "By frequency, in steps of 200 cm⁻¹ from zero, the shares of the heat are 83, 6, 3, 2, 0 and 6%. By branch, counted from the lowest at each wavevector, the first 6 carry 23, 30, 16, 5, 1 and 1%, and the other 42 together 24%.", "These are the 8 modes with the largest shares of the heat on this mesh of 490 wavevectors, each with its number of equivalent wavevectors, its frequency, speed and lifetime, and their joint share: branch 2 at q = (1/5, 0, 0), ×2, 28 cm⁻¹, 3.8 km/s, 16 ps, 5.1%; branch 2 at q = (0, 1/7, 1/7), ×4, 41 cm⁻¹, 4.0 km/s, 5.6 ps, 3.2%; branch 3 at q = (0, 1/7, 0), ×2, 48 cm⁻¹, 6.7 km/s, 3.5 ps, 3.2%; branch 2 at q = (1/5, 1/7, −1/7), ×4, 46 cm⁻¹, 3.8 km/s, 5.8 ps, 3.0%; branch 2 at q = (0, 0, 1/7), ×2, 29 cm⁻¹, 3.7 km/s, 9.6 ps, 2.9%; branch 3 at q = (0, 0, 1/7), ×2, 47 cm⁻¹, 5.9 km/s, 3.5 ps, 2.7%; branch 1 at q = (0, 1/7, 1/7), ×4, 32 cm⁻¹, 3.2 km/s, 6.2 ps, 2.4%; branch 2 at q = (1/5, 1/7, 0), ×4, 45 cm⁻¹, 4.1 km/s, 3.5 ps, 2.3%. The modes nearest Γ also stand for the longer waves that the mesh misses, so their shares, and those of the lowest frequencies, depend on the mesh. The four-phonon rates are sampled at random, so the lifetime and share of a mode that is scattered mostly that way can be far off.", "It would be 37% higher without four-phonon scattering, the same with one isotope of each element, and the same by relaxation times. Tunnelling between modes gives 42% of it, or 0.55 W/(m K), which is left out of the shares of the heat above. Our own correction for the longest sound waves, which phono3py's mesh samples poorly, gives 10% of the conductivity. In grains of 100 nm, whose walls scatter every phonon, it is 1.22 W/(m K), or 94% as much. That includes 0.55 W/(m K) of tunnelling, which was calculated again with the walls' scattering added to the modes' widths. Of the heat in those grains, tunnelling aside, half is carried below 61 cm⁻¹ and nine tenths below 556, and the lowest three branches carry 65%. With tunnelling, the conductivity within such a grain is 1.29 W/(m K) along a, 1.13 along b and 1.24 along c. Tunnelling isn't calculated again for the mean values without four-phonon scattering and with one isotope of each element, but is held at 0.55 W/(m K).", "By the fitted force constants, the lowest optical mode at Γ is 85 cm⁻¹, with 81% of its kinetic energy on Na and 10% on Er; and the lowest mode of the waves that double the cell, at q = (0, 0, 1/2), is 56 cm⁻¹, with 46% of its kinetic energy on Er, 36% on O (19% on O3 and 14% on O2) and 14% on Na. A mode can be low because its atoms are heavy, so these shares needn't show which atom is held most loosely.", "At 600 K its phonons are strongly damped. Heat then also shifts their frequencies, which is left out, and can change the value by a third or more. The 4f levels of Er, which scatter phonons and hold heat in a real crystal, are left out.", "A separate calculation of its harmonic spectrum, by frozen waves, found no imaginary mode at its own wavevectors."]}, "run_times": {"this_property": ["Drawing of randomly displaced supercells: 2 s on 4 vCPUs (AMD EPYC).", "Our DFT code, r²SCAN single point, 62 runs: from 7 s (80 atoms, 4 k-points) to 21 s (80 atoms, 12 k-points) on 16 vCPUs (AMD EPYC), summing to 12 min.", "Our DFT code, r²SCAN single point, 28 runs: from 11 s (48 atoms, 4 k-points) to 24 s (48 atoms, 2×2×2 k-mesh) on 4 vCPUs (AMD EPYC), summing to 9.0 min.", "Our DFT code, r²SCAN DFPT permittivity and Born charges with their ground state (16 atoms, 48 k-points): 57 s on 16 vCPUs (AMD EPYC).", "phono3py and FourPhonon, phonon Boltzmann transport with three-phonon scattering and randomly sampled four-phonon processes, after a fit of force constants to given forces (16 atoms, 490 three-phonon q-points): 7.1 min on 16 vCPUs (AMD EPYC).", "Together these used 5.8 vCPU-hours."]}}